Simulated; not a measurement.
{"formula": "WFe2Ni9", "space_group": "P4/mmm", "property": "plasma frequency and Fermi velocity", "method": {"name": "r²SCAN", "program": "The DFT code and BoltzTraP2 26.3.1", "known_error": "In our tests on 28 metals, its plasma frequencies missed the measured ones by 13% in the median and were mostly too high, most of all in the magnets Fe and FeSn, at 1.7 and 2.6 times the measured."}, "notes": ["BoltzTraP2 interpolated the bands from 9139 irreducible k-points. The sums over the Fermi surface are at 300 K, without spin–orbit coupling. The plasma frequency is Drude's, unscreened. All electrons are taken to have one mean free path λ, which isn't calculated. Correlations that make electrons heavier are left out.", "These are the figures of the magnetic order that is given, and can change much with that order.", "The remaining notes are on the crystal's structure and ground state.", "r²SCAN puts the magnetic metals Cr, Fe and Co too low in energy beside many of their compounds, so one that has been made can seem unstable, most of all where that element is among its competing phases.", "r²SCAN can give a metal moments that are too large, or that the real one lacks, and can choose the wrong order."], "caution": "The crystal's structure or ground state is in some doubt; see the notes after the results.", "values": {"plasma_frequency_eV": 2.33, "rms_fermi_velocity_1e5_m_per_s": 2.1, "resistivity_times_mean_free_path_1e-16_ohm_m2": 25.6, "lowest_plasma_frequency_eV": 0.91, "highest_plasma_frequency_eV": 2.79, "resistivity_times_mean_free_path_along_best_axis_1e-16_ohm_m2": 18.1, "resistivity_times_mean_free_path_along_worst_axis_1e-16_ohm_m2": 152}, "structure": {"cell": {"a": 3.548, "c": 10.606}, "sites": [["W", "1a", 0, 0, 0], ["Fe", "2g", 0, 0, 0.3395], ["Ni", "1c", 0.5, 0.5, 0], ["Ni", "2e", 0, 0.5, 0.5], ["Ni", "2h", 0.5, 0.5, 0.3346], ["Ni", "4i", 0, 0.5, 0.1688]], "relaxed_in": "r²SCAN", "starting_structure": "a calculated one from the Alexandria database"}, "ground_state": {"method": "r²SCAN", "program": "dft", "energy_above_hull_meV_per_atom": 43, "magnetic_order": "antiferromagnetic", "kind_of_order_is_decided_in_this_method": false}, "notes_on_the_results": {"notes": ["The plasma frequency is 2.79 eV in the ab plane and 0.91 along c, with a root mean square of 2.33. On their own k-mesh, these sums have 0.52 states per eV and atom at the Fermi level.", "The resistivity times λ is 18.1 × 10⁻¹⁶ Ω m² in the ab plane and 152 along c, with a harmonic mean of 25.6.", "The remaining notes are on the crystal's structure and ground state.", "The magnetic order is undecided, since the lowest states are too close to rank with confidence."]}, "run_times": {"this_property": ["r²SCAN single point with band energies, 91 runs (24 atoms, 392 k-points, spin-polarised): from 35 s (bands at 45 k-points) to 2.6 min (bands at 195 k-points) on 16 vCPUs, summing to 2.4 h.", "BoltzTraP2, band interpolation and Boltzmann transport, 5 runs (24 atoms, 40 bands): from 7 s (45 irreducible k-points) to 22 s (1,273 irreducible k-points) on 4 vCPUs (Intel Xeon), summing to 55 s.", "BoltzTraP2, band interpolation and Boltzmann transport, 2 runs (24 atoms, 40 bands): 82 s (3,510 irreducible k-points) and 7.9 min (9,139 irreducible k-points) on 32 vCPUs.", "Together these used 44 vCPU-hours."]}}